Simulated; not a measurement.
{"formula": "Mn2CoGe", "space_group": "Imm2", "property": "relaxed structure and formation energy", "method": {"name": "r²SCAN", "program": "dft", "known_error": "On magnetic metals in our tests, it missed measured formation enthalpies by 0.08 eV per atom and volumes by 2% on average."}, "notes": ["A learned potential took the relaxation's first steps, and DFT finished it. No distortion of lower symmetry was looked for, except any that an order of spins or orbitals brings, so the crystal may be unstable against one.", "The hull is built from a list of measured and predicted phases of these elements, in the same method. Most of those were relaxed by a learned potential and then loosely by DFT, which in a few left the potential's cell as it was.", "In our tests the cohesive energies of 22 transition metals missed by 0.4 eV per atom on average, and a compound carries its elements' errors in proportion.", "The states at the Fermi level are averaged over about 0.1 eV.", "A label such as Mn1 counts that element's sites, in the structure's order.", "The formation energy is relative to antiferromagnetic δ-Mn (lower in r²SCAN than its usual form), ferromagnetic fcc Co (lower in r²SCAN than its usual form) and diamond Ge.", "r²SCAN puts the magnetic metals Cr, Fe and Co too low in energy beside many of their compounds, so one that has been made can seem unstable, most of all where that element is among its competing phases. In our tests, the formation energies of CoSb, Co₂P, Zr₂Co, HfCo₂, FeGe, FeSi and Cr₃Si lay about 0.1 to 0.2 eV per atom above measured ones, but those of Pt's alloys with Cr or Fe (CrPt₃, FePt, FePt₃ and Fe₃Pt) lay about as far below.", "r²SCAN can give a metal moments that are too large, or that the real one lacks, and can choose the wrong order.", "r²SCAN's large moments on Mn made several metals' volumes over 5% too large in our tests."], "caution": "Some of these results are doubtful; see the notes after them.", "values": {"formation_energy_eV_per_atom": -0.136, "energy_above_hull_meV_per_atom": 76, "cohesive_energy_eV_per_atom": 3.9, "band_gap_eV": 0.0, "states_at_fermi_level_per_eV_per_atom": 0.56, "unenhanced_sommerfeld_coefficient_mJ_per_K2_per_mol_of_atoms": 1.32, "density_g_per_cm3": 7.65, "volume_Å3_per_atom": 13.1, "magnetic_order": "antiferromagnetic", "kind_of_order_is_decided_in_this_method": true, "net_moment_μB_per_formula_unit": 0.0, "dimensions_of_bonding": 3, "is_polar": true, "nearest_neighbours_Å": {"Co–Ge": 2.56, "Mn–Co": 2.58, "Mn–Mn": 2.58}, "neighbours": {"Mn1": "4 Mn (2 at 2.58 and 2 at 2.81 Å), 4 Co at 2.59 Å and 4 Ge (2 at 2.63 and 2 at 2.77 Å) [cuboctahedron]", "Mn2": "4 Co (2 at 2.58 and 2 at 2.81 Å), 4 Mn (2 at 2.58 and 2 at 2.81 Å) and 4 Ge at 2.59 Å [cuboctahedron]", "Co": "4 Ge (2 at 2.56 and 2 at 2.83 Å) and 8 Mn (2 at 2.58, 4 at 2.59 and 2 at 2.81 Å) [cuboctahedron]", "Ge": "4 Co (2 at 2.56 and 2 at 2.83 Å) and 8 Mn (4 at 2.59, 2 at 2.63 and 2 at 2.77 Å) [cuboctahedron]"}, "shortest_distances_of_other_pairs_Å": {"Co–Co": 3.33, "Ge–Ge": 3.33}, "lowest_mixture_of_other_formulas": [{"formula": "Mn5Ge2", "space_group": "Ibam", "share_of_atoms": 0.491, "formation_energy_eV_per_atom": -0.169, "structure_is_from": "the Materials Project"}, {"formula": "Co2MnGe", "space_group": "Fm-3m", "share_of_atoms": 0.439, "formation_energy_eV_per_atom": -0.272, "structure_is_from": "the Materials Project"}, {"formula": "Mn9Co7", "space_group": "Pm-3m", "share_of_atoms": 0.07, "formation_energy_eV_per_atom": -0.147, "structure_is_by_analogy": true}], "energy_above_that_mixture_meV_per_atom": 76}, "measured": ["Measured on Mn2CoGe (F-43m): saturation moment per atom 0.7475 μB (polycrystal, 5 K, SQUID)."], "structure": {"cell": {"a": 3.333, "b": 3.971, "c": 7.92}, "sites": [["Mn", "2a", 0, 0, 0], ["Mn", "2b", 0, 0.5, 0.2506], ["Co", "2a", 0, 0, 0.5024], ["Ge", "2b", 0, 0.5, 0.7565]], "relaxed_in": "r²SCAN", "before_relaxation": {"source": "a calculated one from the Materials Project", "space_group": "F-43m", "cell": {"a": 5.734}, "sites": [["Mn", "4a", 0, 0, 0], ["Mn", "4c", 0.25, 0.25, 0.25], ["Co", "4b", 0.5, 0.5, 0.5], ["Ge", "4d", 0.75, 0.75, 0.75]]}}, "notes_on_the_results": {"notes": ["The crystal's relaxation began in space group F-43m with 4 atoms in the primitive cell, and didn't keep that symmetry.", "Another structure of this formula, one from the Materials Project in space group F-43m, lies 3 meV per atom above the crystal, which counts as a tie, and its volume is about 4% smaller.", "Against the structure on which the magnetic orders were first compared, the lowest one's relaxation strains the crystal by up to 27.9%."]}, "run_times": {"relaxation_and_ground_state": ["r²SCAN single point, 27 runs (spin-polarised): from 7 s (4 atoms, 9×9×9 k-mesh, light settings) to 5.7 min (8 atoms, 512 k-points, light settings) on 4 vCPUs, summing to 35 min.", "r²SCAN single point, 4 runs (8 atoms, spin-polarised): from 35 s (840 k-points) to 92 s (512 k-points, light settings) on 16 vCPUs (AMD EPYC), summing to 4.1 min.", "r²SCAN relaxation, 4 runs (4 atoms, 9×9×9 k-mesh, spin-polarised): from 28 s (2 steps) to 1.8 min (8 steps) on 4 vCPUs (Intel Xeon), summing to 5.3 min.", "r²SCAN relaxation, 10 runs (spin-polarised): from 24 s (4 atoms, 16×16×16 k-mesh, 4 steps) to 16 min (8 atoms, 392 k-points, 27 steps) on 16 vCPUs, summing to 25 min.", "r²SCAN single point, with its SCF unconverged, 2 runs (8 atoms, 512 k-points, spin-polarised, light settings): 9.1 to 9.2 min each on 4 vCPUs (Intel Xeon).", "r²SCAN single point with band energies (8 atoms, 840 k-points, bands at 342 k-points, spin-polarised): 51 s on 16 vCPUs (AMD EPYC).", "Together these used 12 vCPU-hours."]}}